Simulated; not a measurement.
{"formula": "TlNbOBr4", "space_group": "C2", "property": "Seebeck coefficient against doping and temperature", "of": {"carriers": "electrons"}, "method": {"name": "Boltzmann equation at a constant relaxation time, on HSE06's bands with spin–orbit coupling, as our own script fitted them to its levels and r²SCAN's", "program": "The DFT code and BoltzTraP2 26.3.1", "known_error": "In our only tests with gaps over 1 eV in r²SCAN, on three oxides and TiCoSb, whose gaps reach 2.2 eV, it fell short of all 14 measured coefficients, typically by a third."}, "notes": ["BoltzTraP2 interpolated the bands from 443 k-points that symmetry leaves distinct, and misses further points near the edges by about 1 meV.", "Each mass is that of one parabolic band with as many electrons and the same conductivity or Seebeck coefficient.", "While one sign of carrier conducts, the coefficient depends on how the relaxation time changes with energy, and not on its length. The second set of values has scattering in proportion to the density of states, which in doped crystals missed measurements by more, nearly always falling short, and sometimes had the wrong sign.", "The highest power factor is sought among the dopings of 10¹⁷ to 10²¹ per cm³ that give the coefficient the carriers' own sign, and leave the Fermi level within 0.5 eV of the gap.", "Doping only moves the Fermi level in the static crystal's bands, which is crude at 10²¹ per cm³. Phonon drag and polarons are left out, and whether the crystal can be so doped or so heated isn't calculated.", "The remaining notes are on the crystal's structure and ground state.", "The gap of a halide in r²SCAN+rVV10 is typically 25 to 35% too narrow, by our tests."], "caution": "Some of these results are doubtful; see the notes after them.", "values": {"net_doping_per_cm3": [1e+18, 1e+19, 1e+20, 1e+21], "seebeck_coefficient_microvolt_per_K": {"300 K": [-579, -380, -183, -29], "600 K": [-637, -439, -241, -59], "900 K": [-672, -474, -276, -86]}, "seebeck_coefficient_with_scattering_by_density_of_states_microvolt_per_K": {"300 K": [-568, -369, -173, -11], "600 K": [-620, -422, -223, -27], "900 K": [-648, -450, -251, -48]}, "seebeck_coefficient_by_axis_microvolt_per_K": {"best conducting": {"300 K": [-578, -380, -182, -28], "600 K": [-636, -438, -240, -58], "900 K": [-671, -472, -274, -84]}, "second": {"300 K": [-580, -381, -184, -30], "600 K": [-639, -441, -242, -59], "900 K": [-673, -474, -276, -84]}, "third": {"300 K": [-583, -385, -188, -44], "600 K": [-687, -489, -298, -230], "900 K": [-820, -623, -431, -270]}}, "conductivity_over_relaxation_time_1e18_per_ohm_m_s": {"300 K": [0.031, 0.31, 3.0, 22], "600 K": [0.027, 0.27, 2.7, 20], "900 K": [0.023, 0.23, 2.3, 17]}, "conductivity_over_relaxation_time_by_axis_1e18_per_ohm_m_s": {"best conducting": {"300 K": [0.069, 0.69, 6.8, 49], "600 K": [0.062, 0.61, 6.0, 44], "900 K": [0.052, 0.52, 5.0, 37]}, "second": {"300 K": [0.023, 0.23, 2.2, 17], "600 K": [0.021, 0.21, 2.0, 15], "900 K": [0.018, 0.18, 1.7, 13]}, "third": {"300 K": [0.00031, 0.0031, 0.03, 0.25], "600 K": [0.00031, 0.0031, 0.031, 0.4], "900 K": [0.00042, 0.0042, 0.044, 0.64]}}, "undoped_seebeck_coefficient_microvolt_per_K": {"900 K": 184}, "undoped_seebeck_coefficient_with_scattering_by_density_of_states_microvolt_per_K": {"900 K": 549}, "undoped_seebeck_coefficient_by_axis_microvolt_per_K": {"best conducting": {"900 K": 177}, "second": {"900 K": -163}, "third": {"900 K": 1017}}, "undoped_conductivity_over_relaxation_time_1e18_per_ohm_m_s": {"900 K": 0.0002}, "undoped_conductivity_over_relaxation_time_by_axis_1e18_per_ohm_m_s": {"best conducting": {"900 K": 0.00044}, "second": {"900 K": 0.00011}, "third": {"900 K": 4.9e-05}}, "undoped_carriers_of_each_sign_per_cm3": {"900 K": 3500000000000000.0}, "fermi_level_above_the_conduction_band_bottom_eV": {"300 K": [-0.12, -0.06, 0.01, 0.19], "600 K": [-0.28, -0.16, -0.04, 0.18], "900 K": [-0.46, -0.29, -0.1, 0.15]}, "conductivity_mass_in_electron_masses": {"300 K": [0.91, 0.92, 0.93, 1.3], "600 K": [1.0, 1.0, 1.1, 1.4], "900 K": [1.2, 1.2, 1.2, 1.7]}, "seebeck_mass_in_electron_masses": {"300 K": [1.9, 1.9, 1.8, 0.97], "600 K": [1.5, 1.5, 1.5, 1.0], "900 K": [1.3, 1.3, 1.3, 1.0]}, "highest_power_factor_over_relaxation_time_1e10_W_per_m_K2_s": {"300 K": 10, "600 K": 17, "900 K": 21}, "doping_at_that_power_factor_per_cm3": {"300 K": 1e+20, "600 K": 2e+20, "900 K": 3e+20}, "seebeck_coefficient_at_that_power_factor_microvolt_per_K": {"300 K": -173, "600 K": -179, "900 K": -184}, "gap_of_these_bands_eV": 1.71}, "structure": {"cell": {"a": 13.062, "b": 3.97, "c": 7.656, "beta": 107.62}, "sites": [["Tl", "2a", 0, 0, 0], ["Nb", "2b", 0, 0.5547, 0.5], ["O", "2b", 0, 0.9997, 0.5], ["Br", "4c", 0.1421, 0.4896, 0.3358], ["Br", "4c", 0.1467, 0.4902, 0.8084]], "relaxed_in": "r²SCAN+rVV10", "starting_structure": "a calculated one from the Materials Project"}, "ground_state": {"method": "r²SCAN+rVV10", "program": "dft", "energy_above_hull_meV_per_atom": 0, "magnetic_order": "none"}, "notes_on_the_results": {"notes": ["The bands are r²SCAN's, corrected by a fit to HSE06's own levels at 58 k-points. Near the edges the fit misses a point that is left out of it by about 1 meV, on average.", "The bands have a gap of 1.71 eV, against a gap of 1.25 eV in r²SCAN with spin–orbit coupling.", "Within 0.3 eV of their bottom, the conduction bands have minima at the zone-boundary point k = (0.5, 0.5, 0) (one valley). Here k is in the reciprocal axes of the conventional cell. Valleys with a barrier of under 15 meV between them count as one.", "The undoped values hang on the gap, and the coefficient above all on the assumption that electrons and holes have the same relaxation time. At 900 K they hold only for a perfect crystal, since a real one's defects can outnumber so few carriers. At 900 K the coefficient can be tens of μV/K off, since the sums count no state over 18 kT from the Fermi level. At 300 and 600 K the gap is too wide for the sums to give them.", "The values without an axis are for grains of all orientations side by side. In so low a symmetry the axes are the conductivity's principal ones, which are found anew at each doping and temperature. It can conduct under 5% as well along the third as it does at best, so the coefficient there is of little use."]}, "run_times": {"this_property": ["r²SCAN single point, 2 runs (7 atoms): 7 s (60 k-points) and 18 s (225 k-points) on 4 vCPUs (AMD EPYC).", "r²SCAN single point with band energies, 2 runs (7 atoms, 60 k-points): 8 s (bands at 12 k-points) and 17 s (bands at 88 k-points) on 4 vCPUs (AMD EPYC).", "r²SCAN+SOC single point with band energies, 7 runs (7 atoms, 60 k-points): from 7 s (bands at 8 k-points) to 20 s (bands at 194 k-points) on 16 vCPUs, summing to 88 s.", "Gaussian-process model of a hybrid's correction to the bands, 3 runs: 2 s each on 4 vCPUs (AMD EPYC), summing to 6 s.", "HSE06+SOC single point with band energies, 2 runs (7 atoms, 36 k-points, light settings): 61 s (bands at 20 k-points) and 78 s (bands at 25 k-points) on 16 vCPUs (AMD EPYC).", "BoltzTraP2, band interpolation and Boltzmann transport (7 atoms, 14 bands, 443 irreducible k-points): 8 s on 4 vCPUs (AMD EPYC).", "BoltzTraP2, band interpolation and search for valleys (7 atoms, 14 bands, 443 irreducible k-points): 5 s on 4 vCPUs (AMD EPYC).", "Together these used 65 vCPU-minutes."]}}